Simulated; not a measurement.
{"formula": "CsErMnCl6", "space_group": "P312", "property": "relaxed structure and formation energy", "method": {"name": "r²SCAN+U+rVV10 (U = 1.7 eV on Mn)", "program": "our DFT code", "known_error": "On oxides and halides with a U in our tests, it missed measured formation enthalpies by 0.03 eV per atom and volumes by 2% on average. Its competing phases and elements may have used any of our builds. Put on one zero, their energies agreed within 0.13 meV per atom in nine of ten, but about one magnetic run in fifty ended in another state."}, "notes": ["A learned potential took the relaxation's first steps, and DFT finished it. No distortion of lower symmetry was looked for, except any that an order of spins or orbitals brings, so the crystal may be unstable against one.", "The hull is built from a list of measured and predicted phases of these elements, in the same method. Most of those were relaxed by a learned potential and then loosely by DFT, which in a few left the potential's cell as it was.", "The energies of the metals with a U, and of O₂, F₂ and Cl₂, each have a shift that is fitted to measured formation enthalpies.", "The formation energy is relative to bcc Cs, hcp Er (taken without spin, though weak 5d moments would lower that metal by about 20 meV per atom in r²SCAN with 4f frozen), Mn's fitted energy and Cl₂'s fitted energy.", "Our list of phases has no other structure of this formula, so none was compared.", "Er is calculated as trivalent, with its 4f electrons held in the core, so their moment and levels are left out. Its PAW file is pslibrary's, regenerated with an added f projector that was set by agreement with VASP.", "Holding 4f in the core leaves false steps in formation energy from one lanthanide to the next. The energy above the hull mostly cancels these steps. A frozen 4f shell overstates the lanthanides' contraction. In our r²SCAN tests against measured cells, insulators' volumes were typically 2% too large with Pr or Nd and 1 to 2% too small with Dy to Tm, against 0.5% too large with Y, La or Lu.", "In our tests on five chlorides and bromides, the gap in r²SCAN with a U was up to 1.5 eV too narrow.", "r²SCAN+U+rVV10 can choose the wrong magnetic order, or give one to a crystal that really has none."], "caution": "Some of these results are doubtful; see the notes after them.", "structure": {"cell": {"a": 6.681, "c": 7.68}, "sites": [["Cs", "1a", 0, 0, 0], ["Er", "1d", "1/3", "2/3", 0.5], ["Mn", "1f", "2/3", "1/3", 0.5], ["Cl", "6l", 0.3763, 0.0071, 0.3069]], "relaxed_in": "r²SCAN+U+rVV10 (U = 1.7 eV on Mn)", "before_relaxation": {"source": "a calculated one from the Alexandria database", "space_group": "P312", "cell": {"a": 6.802, "c": 7.788}, "sites": [["Cs", "1a", 0, 0, 0], ["Er", "1d", "1/3", "2/3", 0.5], ["Mn", "1f", "2/3", "1/3", 0.5], ["Cl", "6l", 0.3842, 0.008, 0.3087]]}}, "values": {"formation_energy_eV_per_atom": -2.238, "energy_above_hull_meV_per_atom": 37, "band_gap_eV": 4.66, "gap_is_direct": false, "least_direct_gap_eV": 4.78, "density_g_per_cm3": 3.18, "volume_Å3_per_atom": 32.98, "magnetic_order_without_4f_moments": "ferromagnetic", "kind_of_order_is_decided_in_this_method": false, "net_moment_without_4f_moments_μB_per_formula_unit": 5.0, "dimensions_of_bonding": 3, "is_polar": false, "nearest_neighbours_Å": {"Mn–Cl": 2.55, "Er–Cl": 2.61, "Cs–Cl": 3.43}, "neighbours": {"Cs": "6 Cl at 3.43 Å [CsCl₆ octahedron, angles 78 to 103°]", "Er": "6 Cl at 2.61 Å [ErCl₆ octahedron, angles 82 to 97°]", "Mn": "6 Cl at 2.55 Å [MnCl₆ octahedron, angles 84 to 97°]", "Cl": "1 Mn at 2.55 Å, 1 Er at 2.61 Å and 1 Cs at 3.43 Å"}, "shortest_distances_of_other_pairs_Å": {"Er–Mn": 3.86}, "lowest_mixture_of_other_formulas": [{"formula": "CsEr2Cl7", "space_group": "Pnma", "share_of_atoms": 0.556, "formation_energy_eV_per_atom": -2.613, "structure_is_from": "the Materials Project"}, {"formula": "CsMn4Cl9", "space_group": "I4_1/a", "share_of_atoms": 0.259, "formation_energy_eV_per_atom": -1.759, "structure_is_from": "the Materials Project"}, {"formula": "CsMnCl3", "space_group": "R-3m", "share_of_atoms": 0.185, "formation_energy_eV_per_atom": -1.982, "structure_is_from": "the Materials Project"}], "energy_above_that_mixture_meV_per_atom": 37}, "notes_on_the_results": {"notes": ["Another state ties with parallel spins, which are shown by convention.", "Through its 6 Cl, Er shares edges with 3 Mn. Through its 6 Cl, Mn shares edges with 3 Er. That count leaves out Cs.", "The magnetic order is undecided, since the lowest states are too close to rank with confidence.", "The gap depends on the order: in r²SCAN+U+rVV10 and on the same k-points, another state, with opposed spins and no net moment, has a gap that is 0.08 eV wider.", "Occupations of the d shells' natural orbitals, out of 1 for each spin, with U = 1.7 eV on Mn: Mn, majority 1.00 × 5 and minority 0.09 × 2, 0.02 × 3.", "The band gap runs from the top of the valence bands at a point near k = (0, 0, 0.1) in the majority spin to the bottom of the conduction bands at M in the other. The least direct gap within one spin lies at Γ. Here k is in the reciprocal axes of the conventional cell."]}, "run_times": {"relaxation_and_ground_state": ["The learned potential PET-OMat, first guess at the structure, which DFT may not use (9 atoms): 12 s on 4 vCPUs (Intel Xeon).", "Our DFT code, r²SCAN+U+rVV10 single point, 7 runs (spin-polarised): from 15 s (9 atoms, 3×3×3 k-mesh, light settings) to 45 s (18 atoms, 12 k-points, light settings) on 4 vCPUs (Intel Xeon), summing to 3.1 min.", "Our DFT code, r²SCAN+U+rVV10 single point, 2 runs (spin-polarised): 18 s (9 atoms, 192 k-points) and 46 s (18 atoms, 96 k-points) on 16 vCPUs (Intel Xeon).", "Our DFT code, r²SCAN+U+rVV10 relaxation (9 atoms, 48 k-points, spin-polarised, 7 steps): 39 s on 16 vCPUs (Intel Xeon).", "Our DFT code, r²SCAN+U+rVV10 single point with band energies, 3 runs (9 atoms, 192 k-points, spin-polarised): from 13 s (bands at 7 k-points) to 21 s (bands at 29 k-points) on 16 vCPUs (Intel Xeon), summing to 54 s.", "Together these used 55 vCPU-minutes."]}}